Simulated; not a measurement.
{"formula": "NbSeI", "space_group": "R3m", "property": "magnetic ground state among collinear orders", "method": {"name": "r²SCAN+rVV10", "program": "dft", "known_error": "On insulators without a U in our tests, it told rightly whether a magnet has a net moment or is an antiferromagnet in 124 of 135, missed measured ordered moments by 0.4 μB on average, and gave an order to 9 of 22 that really have none. Its competing phases and elements may have used one too. Put on one zero, their energies agreed within 0.13 meV per atom in nine of ten, but about one magnetic run in fifty ended in another state."}, "notes": ["The moments are spins alone, and a site's is that within a sphere whose radius is about 0.4 of its atom's shortest bond. That holds only a third to three quarters of a 4d or 5d ion's spin.", "A label such as Nb2 counts that element's sites, in the structure's order.", "The values with spin–orbit coupling rest on a further run, with no atom moved and the spins started along c. All the others leave it out.", "Without a U, the gap in r²SCAN+rVV10 of a compound with moments on an open d shell can be several times too narrow."], "caution": "Some of these results are doubtful; see the notes after them.", "structure": {"cell": {"a": 7.74, "c": 18.4}, "sites": [["Nb", "3a", 0, 0, 0], ["Nb", "9b", 0.1348, 0.8652, 0.8785], ["Se", "3a", 0, 0, 0.7804], ["Se", "9b", 0.1548, 0.8452, 0.6165], ["I", "3a", 0, 0, 0.2848], ["I", "9b", 0.1626, 0.8374, 0.1165]], "relaxed_in": "r²SCAN+rVV10", "starting_structure": "a measured one from the Crystallography Open Database"}, "values": {"magnetic_order": "ferromagnetic", "kind_of_order_is_decided_in_this_method": false, "net_moment_μB_per_formula_unit": 0.5, "magnetisation_T": 0.073, "site_moments_μB": {"Nb2": 0.44}, "with_spin_orbit": {"sizes_of_spin_moments_μB": {"Nb": {"from": 0.01, "to": 0.44}}, "net_spin_moment_μB_per_formula_unit": 0.5}, "without_it_on_the_same_k_points": {"sizes_of_spin_moments_μB": {"Nb": {"from": 0.01, "to": 0.44}}, "net_spin_moment_μB_per_formula_unit": 0.5}, "list_of_orders": [{"order": "parallel spins", "energy_meV_per_magnetic_atom": 0}, {"order": "spins opposed in all of the Nb2–Nb2 pairs at 6.57 Å", "energy_meV_per_magnetic_atom": 0.4}]}, "ground_state": {"method": "r²SCAN+rVV10", "program": "dft", "energy_above_hull_meV_per_atom": 0}, "notes_on_the_results": {"notes": ["By their coarse meshes of k-points, the list's energies can be several meV off.", "The lowest orders that were compared lie within 1 meV per magnetic atom of each other, so in this method the crystal would order only below about 10 K, if at all, unless other pairs of spins couple more strongly.", "The crystal's relaxation began in space group F-43m with 12 atoms in the primitive cell, and didn't keep that symmetry.", "The magnetic order is undecided, since the lowest states are too close to rank with confidence. One of them has opposed spins and no net moment, and the values are for another.", "This is the lowest state found from 19 collinear starts. The list's distances and energies, per magnetic atom, are from rougher runs with fewer k-points, on one structure close to the final one. With the two compared states relaxed and with the full k-points, the best other state lies 0.4 meV per magnetic atom higher. In the rougher runs, an opposed order at +0.4 meV per magnetic atom has a gap in r²SCAN+rVV10 that is 0.06 eV wider than parallel spins'. The atoms that count as magnetic here are 3/4 of the Nb.", "The starting structure's symmetry leaves electrons in a partly filled degenerate level, so strains that split it were tried too, and led to this state."]}}